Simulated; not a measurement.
{"formula": "Ge2SiS4", "space_group": "P2_1/c", "property": "point defect", "of": {"defect": "S on Ge's site", "site": ["Ge", "4e", 0.0347, 0.1679, 0.2803]}, "method": {"name": "HSE06 supercell at one k-point, with the atoms held where r²SCAN+rVV10 left them after a search in PBEsol, and corrected for its size", "program": "VASP 6.6.1, with our DFT code for the band gap and the permittivities, and pydefect 0.10.1 for the correction"}, "notes": ["Charges from +2 to −2 were calculated, in a supercell of 56 atoms whose images lie 10.9 Å apart. There, at one mean-value k-point, away from Γ, VASP relaxed 20 defect structures with PBEsol, and then, with r²SCAN+rVV10, the best at each charge that the defect held. A relaxation stops, often at its first step in the second functional, once it is predicted to gain under 4 meV more in the first or 8 meV in the second, and that gain is counted. One that runs out of steps may have up to 50 meV left. The size correction (after Kumagai and Oba) uses a static permittivity of 11.1 to 12.5 by axis. Of two sites it is on the one that is lowest at a charge of +2, by 0.38 eV in PBEsol. Its other charges were started only there, and on another site its levels may differ.", "Only the nearest neighbours are listed, so longer bonds may be left out.", "The remaining notes are on the crystal's structure and ground state.", "The gap in r²SCAN+rVV10 is typically 20 to 30% too narrow, by our tests."], "caution": "Some of these results are doubtful; see the notes after them.", "structure": {"cell": {"a": 8.015, "b": 8.38, "c": 10.923, "beta": 117.37}, "sites": [["Ge", "4e", 0.0347, 0.1679, 0.2803], ["Ge", "4e", 0.4754, 0.747, 0.9026], ["Si", "4e", 0.1997, 0.7179, 0.5298], ["S", "4e", 0.0659, 0.1902, 0.6043], ["S", "4e", 0.1939, 0.6237, 0.7101], ["S", "4e", 0.2487, 0.5411, 0.4064], ["S", "4e", 0.4319, 0.6296, 0.0857]], "relaxed_in": "r²SCAN+rVV10", "starting_structure": "a guess, made by putting other elements into another crystal's structure, and relaxing or resizing it with learned potentials"}, "values": {"host_band_gap_eV": 3.04, "stable_charges": [2, 0, -2], "transition_levels": [{"charges": "+2/0", "above_valence_band_eV": 0.47, "below_conduction_band_eV": 2.58}, {"charges": "0/-2", "above_valence_band_eV": 1.54, "below_conduction_band_eV": 1.5}]}, "ground_state": {"method": "r²SCAN+rVV10", "program": "our DFT code", "energy_above_hull_meV_per_atom": 56, "magnetic_order": "none"}, "notes_on_the_results": {"notes": ["VASP then ran HSE06 on five of the defect's structures and on the perfect cell, with the atoms held. Those are the states that were stable in r²SCAN or might become so, and the hybrid hasn't tested any other charge. The valence-band top is the perfect cell's highest level, moved by r²SCAN's step from its k-point to the true top, and the gap of 3.0 eV is HSE06's by our DFT code.", "As the Fermi level rises through the gap, the defect's charge goes from +2 to 0, then −2. (+2/0) lies 0.47 eV above the valence-band top and 2.58 eV below the conduction-band bottom. It takes more than one electron at once (negative U), and there the charge +1 lies 0.17 eV higher. (0/−2) lies 1.54 eV above the valence-band top and 1.50 eV below the conduction-band bottom. It takes more than one electron at once (negative U), and there the charge −1 lies 0.28 eV higher.", "Counting from the valence-band top, the study from r²SCAN+rVV10's energies, in the same gap, has (+2/0) at 0.40 eV; (0/−2) at 1.42 eV.", "At a charge of +2, it has 3 S at 2.08 to 2.12 Å, where Ge had 3 S at 2.37 to 2.57 Å, and lies 0.7 Å off the site, and one Ge atom has moved 1.3 Å away from the defect's site. At a charge of 0, it has 2 S at 2.03 to 2.13 Å, where Ge had 3 S at 2.37 to 2.57 Å (of which 1 S is now 3.17 Å away), and lies 0.4 Å off the site. At a charge of −2, it has 1 S at 2.08 Å and 1 Ge at 2.31 Å, where Ge had 3 S at 2.37 to 2.57 Å (of which 2 S are now 3.23 to 3.36 Å away), and lies 0.5 Å off the site, and one Ge atom has moved 1.2 Å towards the defect's site.", "At a charge of −2 at least one starting structure didn't settle, or rearranged the whole cell, and is left out.", "HSE06 often makes so wide a gap too narrow, by a few tenths of an eV or, in the widest, by over 2 eV, so levels may lie further from one edge or both than is given, and one just inside the true gap may be missed."], "on_the_method": {"known_error": "This sort of defect wasn't checked systematically, but donors' levels deeper than 0.1 eV were 0.3 eV from measured ones on average, and anion vacancies' 0.5 eV."}}, "run_times": {"this_property": ["Our DFT code, r²SCAN single point (28 atoms, 16 k-points): 12 s on 4 vCPUs (AMD EPYC).", "Our DFT code, r²SCAN single point (28 atoms, 60 k-points): 12 s on 16 vCPUs (AMD EPYC).", "Our DFT code, r²SCAN single point with band energies, 3 runs (28 atoms, 16 k-points): from 14 s (bands at 34 k-points) to 20 s (bands at 50 k-points) on 16 vCPUs (AMD EPYC), summing to 51 s.", "Our DFT code, HSE06 single point with band energies (28 atoms, 20 k-points, bands at 3 k-points): 3.9 min on 32 vCPUs (AMD EPYC).", "Our DFT code, r²SCAN single point with band energies (28 atoms, 30 k-points, bands at 4 k-points): 8 s on 16 vCPUs (AMD EPYC).", "Our DFT code, r²SCAN DFPT Γ-point phonons, permittivity and Born charges with their ground state (28 atoms, 24 k-points, further k-points of its own for the field's response): 1.9 min on 16 vCPUs (AMD EPYC).", "pydefect, finite-size charge corrections, 23 runs: 2 to 3 s each on 4 vCPUs, summing to 47 s.", "Its runs, timed or not, include those on the perfect crystal, and the semilocal search for the defect's structures."]}}